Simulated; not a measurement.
{"material": "amorphous SiO₂/largely crystalline HfO₂ with an oxide layer of 75% Sc and 25% In", "family": "dipole layers between amorphous silica and largely crystalline hafnia", "design": {"dopant": "Sc", "codopant": "In", "share": 25}, "added_cations_1e14_per_cm2": {"In": 1.81, "Sc": 5.44}, "method": "Learned potentials made this structure. NEP89 quenched the two films, and PET-MAD relaxed them, and then, with every mass set to 25 u, melted the middle of the stack at 5000 K, held it at 3200 K for 4.5 ps, cooled it to 1400 K in 9 ps and then to 100 K, and relaxed it. r²SCAN at 500 eV (PAW, Γ point, dipole correction) then relaxed it for up to 12 steps, towards 0.12 eV/Å. Atoms tagged 0 stayed where the potentials put them, and those tagged 2 moved as one body. The undoped stacks' and crystalline oxides' values were calculated beforehand in the DFT code, with the same PAW files. A threshold shift is the vacuum step of a blank, which is the same stack with a layer of HfO₂, less this stack's.", "check_against_measurements": "This method missed its check: for six elements, differences between mean shifts were 0.32 V off, where 0.25 was allowed and predicting no change gives 0.44. That supports a large change's direction, and not its size. The other quantities are unchecked. No measured shift was compared for In. Measured with Sc alone, in other stacks: −0.05 V for a whole film of its oxide, with fixed charge taken out (Adachi et al., ECS Transactions 11(4), 157, 2007).", "limits": "There is no silicon channel, gate metal or fixed charge, and the layer was put at the interface by hand. The potentials have no explicit long-range electrostatics. PET-MAD's energies favour large dipoles more than r²SCAN's do, so it probably exaggerates differences between layers. The slab's free faces can set its gap. The melt's height is fixed by an assumed volume for each oxide, which the added thickness mostly repeats.", "note": "This is one small glass. Its step scatters from glass to glass by 0.6 to 1.2 V, depending on the layer, so only the mean of many is a prediction. A state's shares are as the DFT code divides it among the atoms, and another division would give other shares.", "zero_of_the_shifts": "The blank only adds HfO₂ to HfO₂, which should shift nothing, yet its vacuum step lies 0.26 ± 0.05 V from that of the stack with no layer, for an unknown cause. So the zero of these shifts is unsure by about that much, and those from the blank were mostly more negative than the measured ones. This layer's mean shift is negative from the blank and positive from the stack with no layer, so the calculation doesn't show which way it moves a threshold.", "threshold_shift_of_all_cells_V": {"mean": -0.006, "standard_error": 0.071, "cells": 124, "mean_from_the_stack_with_no_layer": 0.261}, "r2SCAN": {"vacuum_step_hafnia_less_silica_eV": -0.942, "slab_gap_eV": 3.584, "highest_filled_state_shares": {"Si": 0.0, "O": 0.95, "Hf": 0.02, "Sc": 0.02, "In": 0.01}, "lowest_empty_state_shares": {"Si": 0.05, "O": 0.53, "Hf": 0.02, "Sc": 0.12, "In": 0.28}, "threshold_shift_V": -0.531, "largest_force_left_eV_per_angstrom": 0.119, "dopants": {"In": {"effective_coordination_number": 3.81, "oxygen_bond_angstrom": 2.047, "share_of_its_oxygens_on_Si": 0.38, "share_of_its_oxygens_on_Hf": 0.25}, "Sc": {"effective_coordination_number": 5.01, "oxygen_bond_angstrom": 2.071, "share_of_its_oxygens_on_Si": 0.2, "share_of_its_oxygens_on_Hf": 0.68}}, "Si_O_Si_bridges": 45, "oxygens_on_one_Si": 6, "O_O_bonds": 0}, "structure_from_the_learned_potentials": {"cell_angstrom": [10.5, 10.5, 29.0], "elements": "Si Si O O O O O Si O O Si O O O Si O O O Si O O Si Si O O O O Si O O O O Si O Si O Si O Si O O O O O Si O Si Si Si O O Si Si O O O O O O Si O O O O O Si O Si Si O Si O O O O Hf O Hf Hf Hf O O O O O O Hf Hf Hf O O O Hf Hf Hf O O O O O Hf O O O O Hf Hf O O Hf O Hf O O O Hf Hf O O O Hf Hf O O Hf O Hf Hf O Hf O Hf O O O O O O O O O O O O Sc O Sc O O O Sc Sc In O Sc O O In O Sc O O O O", "tags": "00011101010000001100100100011011000111101101111110000000010110110001011022212212211211211212211211212222111122221212121212111122212211111111222211111111111111111111", "positions_angstrom": [[7.484, 8.54, 6.312], [7.099, 0.85, 6.301], [1.597, 6.34, 5.97], [5.479, 0.385, 12.462], [5.189, 4.877, 12.075], [8.182, 9.28, 11.64], [4.735, 9.194, 8.979], [2.295, 10.082, 14.717], [6.748, 2.186, 5.434], [9.436, 0.902, 11.144], [2.865, 2.581, 6.437], [6.34, 3.605, 7.545], [8.898, 7.745, 6.359], [1.711, 3.65, 6.0], [1.023, 4.974, 6.611], [5.766, 0.5, 7.2], [2.529, 4.934, 12.555], [7.969, 4.663, 12.016], [5.43, 6.338, 6.076], [4.28, 2.982, 5.797], [6.347, 2.643, 11.334], [6.027, 9.98, 8.451], [9.657, 0.68, 8.131], [10.232, 3.2, 11.555], [5.428, 6.012, 7.691], [2.886, 7.628, 7.927], [1.308, 4.886, 8.213], [3.741, 4.147, 11.86], [1.544, 6.199, 10.419], [9.919, 5.189, 6.42], [6.903, 0.108, 9.744], [1.562, 5.766, 16.323], [6.574, 5.019, 8.327], [10.076, 2.051, 8.925], [5.82, 3.424, 6.004], [1.628, 1.85, 10.353], [5.069, 1.64, 11.621], [3.976, 2.634, 12.527], [1.49, 6.084, 12.039], [6.456, 7.503, 5.646], [4.224, 1.412, 10.225], [9.711, 5.105, 9.999], [7.07, 8.876, 7.86], [3.238, 0.765, 15.277], [6.516, 4.254, 11.362], [6.504, 4.86, 9.889], [9.548, 4.662, 11.55], [3.054, 8.589, 12.025], [8.4, 10.295, 10.419], [3.097, 2.569, 8.036], [2.08, 8.963, 5.84], [1.762, 10.338, 6.671], [2.645, 7.499, 6.322], [8.332, 1.097, 7.32], [2.472, 10.2, 8.115], [7.482, 9.965, 5.5], [10.321, 6.966, 8.37], [2.659, 8.894, 10.431], [4.007, 6.961, 5.633], [0.5, 5.804, 9.273], [4.555, 8.024, 12.066], [2.395, 1.121, 5.916], [9.355, 9.947, 9.138], [3.389, 3.849, 10.305], [0.201, 0.15, 7.0], [9.241, 6.435, 7.249], [7.943, 5.784, 7.94], [0.002, 1.988, 10.506], [3.154, 8.936, 8.848], [1.949, 7.501, 12.586], [3.025, 2.382, 9.651], [5.884, 4.93, 5.348], [5.514, 4.197, 21.636], [5.516, 7.698, 21.629], [8.042, 0.704, 21.83], [0.139, 7.773, 19.483], [8.039, 7.702, 21.827], [4.258, 0.697, 23.213], [5.406, 0.578, 19.421], [9.507, 4.2, 23.225], [2.788, 7.694, 21.82], [8.778, 0.654, 14.474], [3.544, 3.862, 18.807], [0.267, 0.71, 21.632], [6.615, 4.139, 17.939], [1.462, 5.856, 19.946], [4.259, 4.196, 23.218], [10.326, 4.243, 16.243], [2.604, 9.63, 18.058], [5.548, 2.45, 23.593], [1.287, 0.676, 17.732], [0.263, 4.198, 21.642], [9.508, 7.701, 23.214], [7.823, 5.846, 17.706], [10.375, 4.212, 19.606], [3.108, 2.443, 23.648], [1.519, 9.6, 19.869], [1.138, 4.038, 18.044], [0.299, 9.452, 23.576], [6.258, 2.429, 19.897], [1.676, 9.448, 22.109], [0.266, 7.696, 21.631], [2.792, 0.701, 21.822], [3.109, 9.446, 23.634], [9.446, 6.172, 19.433], [0.103, 0.821, 19.539], [5.377, 4.295, 19.446], [7.074, 7.78, 18.11], [8.358, 5.956, 23.646], [9.511, 0.702, 23.216], [5.518, 0.708, 21.634], [1.672, 2.448, 22.122], [7.577, 8.253, 13.939], [5.547, 9.449, 23.58], [4.33, 9.163, 19.017], [6.924, 5.95, 22.118], [2.521, 2.49, 17.523], [8.039, 4.201, 21.839], [3.756, 1.004, 18.344], [3.109, 5.95, 23.644], [5.614, 7.661, 19.498], [6.926, 9.452, 22.117], [1.343, 2.4, 19.996], [9.264, 2.443, 19.761], [8.177, 9.521, 18.419], [3.633, 3.373, 16.217], [4.256, 7.695, 23.208], [1.671, 5.945, 22.121], [8.36, 9.451, 23.645], [2.503, 5.656, 18.169], [0.298, 5.952, 23.592], [6.924, 2.452, 22.124], [1.009, 2.603, 15.953], [9.233, 4.412, 14.489], [6.692, 9.474, 20.023], [4.379, 6.255, 18.756], [6.644, 5.896, 19.99], [1.804, 7.67, 18.163], [10.052, 7.87, 14.554], [9.845, 8.482, 17.674], [8.36, 2.45, 23.652], [5.547, 5.949, 23.585], [0.3, 2.447, 23.595], [2.788, 4.197, 21.836], [10.265, 1.026, 16.043], [9.29, 0.651, 17.901], [7.961, 2.426, 18.15], [7.062, 6.015, 15.934], [9.414, 9.477, 19.967], [2.33, 8.99, 16.0], [9.277, 9.446, 13.636], [8.46, 6.458, 14.693], [6.235, 8.976, 12.62], [10.449, 5.699, 12.43], [4.27, 2.368, 14.718], [8.915, 2.555, 16.312], [0.706, 10.393, 14.572], [8.051, 2.637, 14.434], [9.127, 4.21, 17.97], [0.595, 7.554, 16.214], [6.104, 2.667, 14.448], [2.835, 9.724, 13.185], [9.505, 6.183, 16.476], [6.773, 0.575, 18.008]]}, "structure_after_r2SCAN": {"cell_angstrom": [10.5, 10.5, 29.0], "elements": "Si Si O O O O O Si O O Si O O O Si O O O Si O O Si Si O O O O Si O O O O Si O Si O Si O Si O O O O O Si O Si Si Si O O Si Si O O O O O O Si O O O O O Si O Si Si O Si O O O O Hf O Hf Hf Hf O O O O O O Hf Hf Hf O O O Hf Hf Hf O O O O O Hf O O O O Hf Hf O O Hf O Hf O O O Hf Hf O O O Hf Hf O O Hf O Hf Hf O Hf O Hf O O O O O O O O O O O O Sc O Sc O O O Sc Sc In O Sc O O In O Sc O O O O", "tags": "00011101010000001100100100011011000111101101111110000000010110110001011022212212211211211212211211212222111122221212121212111122212211111111222211111111111111111111", "positions_angstrom": [[7.484, 8.54, 6.312], [7.099, 0.85, 6.301], [1.597, 6.34, 5.97], [5.482, 0.356, 12.395], [5.149, 4.85, 12.073], [8.162, 9.191, 11.545], [4.735, 9.194, 8.979], [2.224, 10.022, 14.588], [6.748, 2.186, 5.434], [9.425, 0.858, 11.122], [2.865, 2.581, 6.437], [6.34, 3.605, 7.545], [8.898, 7.745, 6.359], [1.711, 3.65, 6.0], [1.023, 4.974, 6.611], [5.766, 0.5, 7.2], [2.482, 4.871, 12.544], [7.934, 4.672, 11.949], [5.43, 6.338, 6.076], [4.28, 2.982, 5.797], [6.319, 2.64, 11.282], [6.027, 9.98, 8.451], [9.657, 0.68, 8.131], [10.19, 3.16, 11.558], [5.428, 6.012, 7.691], [2.886, 7.628, 7.927], [1.308, 4.886, 8.213], [3.711, 4.111, 11.851], [1.544, 6.189, 10.408], [9.919, 5.189, 6.42], [6.906, 0.115, 9.725], [1.439, 5.658, 16.097], [6.574, 5.019, 8.327], [10.076, 2.051, 8.925], [5.82, 3.424, 6.004], [1.62, 1.83, 10.352], [5.054, 1.627, 11.592], [3.936, 2.587, 12.485], [1.486, 6.055, 12.023], [6.456, 7.503, 5.646], [4.215, 1.391, 10.194], [9.718, 5.066, 9.99], [7.07, 8.876, 7.86], [3.133, 0.71, 15.191], [6.472, 4.25, 11.339], [6.447, 4.886, 9.882], [9.532, 4.634, 11.548], [3.063, 8.546, 11.967], [8.394, 10.261, 10.382], [3.097, 2.569, 8.036], [2.08, 8.963, 5.84], [1.762, 10.338, 6.671], [2.645, 7.499, 6.322], [8.332, 1.097, 7.32], [2.472, 10.2, 8.115], [7.482, 9.965, 5.5], [10.321, 6.966, 8.37], [2.621, 8.877, 10.4], [4.007, 6.961, 5.633], [0.493, 5.793, 9.273], [4.565, 7.991, 11.941], [2.395, 1.121, 5.916], [9.359, 9.929, 9.109], [3.369, 3.832, 10.293], [0.201, 0.15, 7.0], [9.241, 6.435, 7.249], [7.943, 5.784, 7.94], [-0.006, 1.962, 10.507], [3.154, 8.936, 8.848], [1.997, 7.45, 12.573], [3.015, 2.365, 9.644], [5.884, 4.93, 5.348], [5.29, 4.093, 21.399], [5.293, 7.593, 21.392], [7.818, 0.6, 21.593], [-0.051, 7.67, 19.247], [7.815, 7.598, 21.59], [4.034, 0.593, 22.976], [5.234, 0.471, 19.189], [9.284, 4.096, 22.988], [2.564, 7.59, 21.583], [8.681, 0.54, 14.29], [3.343, 3.772, 18.668], [0.043, 0.606, 21.395], [6.449, 4.032, 17.71], [1.269, 5.762, 19.721], [4.035, 4.091, 22.982], [10.214, 4.152, 16.026], [2.431, 9.533, 17.869], [5.324, 2.345, 23.356], [1.102, 0.566, 17.519], [0.04, 4.093, 21.405], [9.284, 7.596, 22.977], [7.655, 5.734, 17.453], [10.184, 4.121, 19.368], [2.884, 2.339, 23.411], [1.323, 9.49, 19.65], [0.966, 3.958, 17.828], [0.076, 9.348, 23.339], [6.084, 2.324, 19.665], [1.452, 9.344, 21.872], [0.042, 7.592, 21.394], [2.568, 0.596, 21.586], [2.885, 9.341, 23.397], [9.258, 6.078, 19.187], [-0.102, 0.716, 19.309], [5.204, 4.192, 19.211], [6.898, 7.668, 17.858], [8.134, 5.851, 23.41], [9.287, 0.597, 22.98], [5.295, 0.603, 21.397], [1.448, 2.343, 21.885], [7.544, 8.187, 13.854], [5.324, 9.344, 23.344], [4.168, 9.052, 18.766], [6.7, 5.846, 21.882], [2.35, 2.388, 17.364], [7.816, 4.096, 21.602], [3.558, 0.898, 18.181], [2.886, 5.846, 23.408], [5.444, 7.553, 19.252], [6.703, 9.348, 21.88], [1.154, 2.287, 19.748], [9.075, 2.342, 19.518], [7.994, 9.412, 18.167], [3.527, 3.305, 16.122], [4.033, 7.591, 22.972], [1.448, 5.84, 21.884], [8.137, 9.347, 23.408], [2.348, 5.556, 17.95], [0.074, 5.848, 23.356], [6.7, 2.347, 21.887], [0.892, 2.504, 15.761], [9.176, 4.296, 14.238], [6.511, 9.366, 19.778], [4.235, 6.15, 18.466], [6.451, 5.794, 19.76], [1.627, 7.56, 17.95], [10.023, 7.728, 14.311], [9.675, 8.39, 17.433], [8.136, 2.346, 23.416], [5.324, 5.845, 23.348], [0.076, 2.343, 23.359], [2.564, 4.092, 21.599], [10.146, 0.928, 15.847], [9.099, 0.551, 17.668], [7.786, 2.328, 17.9], [6.946, 5.874, 15.669], [9.211, 9.369, 19.726], [2.229, 8.893, 15.822], [9.256, 9.341, 13.483], [8.38, 6.348, 14.474], [6.211, 8.95, 12.581], [10.439, 5.692, 12.388], [4.232, 2.295, 14.67], [8.802, 2.463, 16.084], [0.635, 10.301, 14.38], [7.988, 2.515, 14.194], [8.957, 4.111, 17.732], [0.48, 7.452, 16.009], [6.038, 2.64, 14.264], [2.85, 9.702, 13.091], [9.382, 6.084, 16.257], [6.574, 0.472, 17.757]]}, "run_times": ["melt and quench of 2 cells with the learned potential PET-MAD, 64 runs (164 atoms): 2,433 to 5,319 s each on 4 vCPUs (AMD EPYC, Intel Xeon).", "r²SCAN relaxation, 126 runs (164 atoms): 102 to 1,076 s each on 16 vCPUs (AMD EPYC, Intel Xeon).", "HSE06 single point, 4 runs (164 atoms): 652 to 1,494 s each on 16 vCPUs (AMD EPYC, Intel Xeon)."]}